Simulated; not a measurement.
{"formula": "TeO2", "space_group": "Ima2", "property": "surface energy and band edges", "of": {"face": "(0 0 1)", "terminations": ["half a plane of O, with TeO at 0.37 Å beneath it as cut", "half a plane of O, with TeO2 at 0.53 Å beneath it as cut"]}, "method": {"name": "r²SCAN on a slab", "program": "dft"}, "notes": ["The cut leaves half of one plane on each side, and a face that ends in a whole plane can have very different values.", "The cut breaks 2.2 Te–O (1.90 to 2.05 Å) bonds per nm², for the two new faces together.", "The slab's two sides differ, so its energy and stress are their means, and any pair of numbers is in the order of the terminations.", "The slab is bare and stoichiometric. A learned potential (PET-OMat) chose its cut.", "The values leave out spin–orbit coupling.", "The remaining notes are on the crystal's structure and ground state.", "The gap in r²SCAN is typically 20 to 30% too narrow, by our tests.", "With spin–orbit coupling a gap in r²SCAN is usually too narrow, so it needn't be nearer the real one than the gap without."], "caution": "Some of these results are doubtful; see the notes after them.", "values": {"mean_surface_energy_J_per_m2": null, "ionisation_energy_eV": null, "electron_affinity_eV": null}, "structure": {"cell": {"a": 6.885, "b": 13.096, "c": 4.502}, "sites": [["Te", "4b", 0.25, 0.127, 0], ["Te", "4b", 0.25, 0.6437, 0.2071], ["O", "4b", 0.25, 0.5146, 0.517], ["O", "4b", 0.25, 0.7048, 0.5908], ["O", "8c", 0.0556, 0.148, 0.7104]], "relaxed_in": "r²SCAN", "starting_structure": "a calculated one from the Alexandria database", "slab": {"atoms": 192, "thickness_A": 18.0, "surface_cell": {"a": 13.1, "b": 13.77, "gamma": 90.0}}}, "ground_state": {"method": "r²SCAN", "program": "dft", "energy_above_hull_meV_per_atom": 35, "magnetic_order": "none"}, "notes_on_the_results": {"notes": ["As cut, the slab has an electric field inside, from a polar cut or from charge that passes between its sides, and it wasn't relaxed. Another termination of this face needn't have one. Such a field tilts a slab's levels, and makes its energy depend on its thickness. So its figures are unreliable, and none is given as a value.", "The remaining notes are on the crystal's structure and ground state.", "The crystal lies 35 meV per atom above another structure of this formula, a measured one (COD 1520934) in space group P2_12_12_1.", "Another structure of this formula, a measured one (COD 1530871) in space group P4_32_12, lies 34 meV per atom below the crystal."], "on_the_method": {"known_error": "None applies, since it gives no value."}}, "run_times": {"this_property": ["The learned potential PET-OMat, first guess at the structure, which DFT may not use (12 atoms): 11 s on 4 vCPUs (Intel Xeon).", "The learned potential PET-OMat, screening and relaxations of candidate slabs, 4 runs (at most 128 atoms): from 1.8 min (1 face) to 9.5 min (13 faces) on 16 vCPUs (AMD EPYC), summing to 19 min.", "r²SCAN relaxation in a fixed cell, 6 runs (cell with vacuum): from 10 s (24 atoms, 12 k-points, 6 steps) to 34 s (36 atoms, 16 k-points, 11 steps) on 16 vCPUs, summing to 2.1 min.", "r²SCAN single point, 12 runs: from 9 s (12 atoms, 54 k-points) to 47 s (36 atoms, 15 k-points, cell with vacuum) on 4 vCPUs, summing to 5.0 min.", "r²SCAN single point, 14 runs: from 14 s (12 atoms, 1,024 k-points) to 20 min (192 atoms, 20 k-points, cell with vacuum) on 16 vCPUs, summing to 49 min.", "r²SCAN single point with band energies, 3 runs (36 atoms, 15 k-points, cell with vacuum): from 26 s (bands at 26 k-points) to 46 s (bands at 22 k-points) on 16 vCPUs, summing to 1.9 min.", "r²SCAN single point with band energies, 2 runs (12 atoms, bands at 1 k-point): 5 s (32 k-points) and 5 s (45 k-points) on 4 vCPUs (AMD EPYC).", "HSE06 single point with band energies (12 atoms, 32 k-points, bands at 5 k-points): 14 s on 16 vCPUs (AMD EPYC).", "HSE06 single point, 2 runs (24 atoms, cell with vacuum): 17 s (6 k-points) and 47 s (9 k-points) on 16 vCPUs.", "Together these used 20 vCPU-hours.", "These runs were for 7 cuts of its faces together."]}}